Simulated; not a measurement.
{"formula": "Ni15InAl4", "space_group": "P4/mmm", "property": "orbital make-up of the electronic states", "method": {"name": "r²SCAN, with Löwdin's projections of the states", "program": "our DFT code", "known_error": "In our tests on 61 crystals, our DFT code and VASP agreed within 0.05 eV on a centre and 1 point on a share nine times in ten, but another choice of orbitals often changes a share by 10 to 60% of itself, and typically moves a centre by 0.1 eV, or by 0.3 for an early metal's d and 0.7 for a metal's p."}, "notes": ["Our DFT code projects the states on free atoms' orbitals, made orthogonal by Löwdin's method, and our own script averages over energy, so counts and shares are approximate.", "A shell's centre is the mean energy of the middle 80% of its filled states, over all its element's atoms, and its marks are the means around their 10% and 90% points. Its count includes its share of the bonds, so a formally empty shell has one too.", "Energies are from the Fermi level, and states are counted down to −12 eV, or −17 for In 5s, In 5p and Al 3p. A shell may have gaps between its marks, so its centre is a mean and needn't be a level. Weight in a distant band can pull a mark far out, and the centre too.", "Densities of states are of both spins, and are converged to about 5%, except beside narrow peaks and in dips. Those at the Fermi level are averaged over about 0.1 eV, so beside a steep edge they take in its tail.", "The rest of the states lies in shells that aren't named, such as most elements' outer s, or in no orbital, as between the atoms. Most metals' empty p shells aren't projected on, so their neighbours' counts and shares take in part of that weight.", "These states are calculated without spin–orbit coupling, which would split In 5p.", "The remaining notes are on the crystal's structure and ground state.", "r²SCAN can give a metal moments that are too large, or that the real one lacks, and can choose the wrong order."], "caution": "The crystal's structure or ground state is in some doubt; see the notes after the results.", "structure": {"cell": {"a": 3.568, "c": 17.754}, "sites": [["Ni", "1a", 0, 0, 0], ["Ni", "2e", 0, 0.5, 0.5], ["Ni", "2g", 0, 0, 0.2064], ["Ni", "2g", 0, 0, 0.4021], ["Ni", "4i", 0, 0.5, 0.1095], ["Ni", "4i", 0, 0.5, 0.3043], ["In", "1c", 0.5, 0.5, 0], ["Al", "2h", 0.5, 0.5, 0.2065], ["Al", "2h", 0.5, 0.5, 0.4023]], "relaxed_in": "r²SCAN", "starting_structure": "a calculated one from the Alexandria database"}, "values": {"filled_shells": {"Ni 3d": {"electrons_per_atom": 8.9, "centre_eV": -2.0, "lower_mark_eV": -3.8, "upper_mark_eV": -0.7}, "In 5s": {"electrons_per_atom": 1.3, "centre_eV": -6.75, "lower_mark_eV": -9.4, "upper_mark_eV": -2.1}, "In 5p": {"electrons_per_atom": 2.4, "centre_eV": -4.17, "lower_mark_eV": -7.5, "upper_mark_eV": -1.8}, "Al 3p": {"electrons_per_atom": 2.4, "centre_eV": -4.34, "lower_mark_eV": -7.4, "upper_mark_eV": -1.8}}, "states_at_the_fermi_level_per_eV_per_atom": 0.54, "mean_states_per_eV_per_atom_in_ranges_from_the_fermi_level": {"−1.5 to 0 eV": 1.91, "−0.3 to 0 eV": 0.53, "0 to 0.3 eV": 0.67, "0 to 1.5 eV": 0.43}, "shares_at_the_fermi_level_percent": {"Ni 3d": 81, "Al 3p": 5, "In 5p": 1, "In 5s": 1, "the rest": 12}, "states_at_the_fermi_level_per_eV_per_atom_of_its_element": {"Ni 3d": 0.59, "In 5s": 0.11, "In 5p": 0.13, "Al 3p": 0.13}}, "ground_state": {"method": "r²SCAN", "program": "our DFT code", "energy_above_hull_meV_per_atom": 19, "magnetic_order": "ferromagnetic", "kind_of_order_is_decided_in_this_method": false}, "notes_on_the_results": {"notes": ["Within 1.5 eV of the Fermi level the density of states, per eV and atom and averaged over about 0.1 eV, is highest (3.10) at −1.30 eV. It stays above half of that from −2.03 to −0.58 eV, which reaches beyond those 1.5 eV. Within 1.5 eV of the Fermi level it is lowest (0.28) at +0.80 eV.", "The remaining notes are on the crystal's structure and ground state.", "The magnetic order is undecided, since the lowest states are too close to rank with confidence."]}, "run_times": {"this_property": ["Our DFT code, r²SCAN single point with density of states (20 atoms, 300 k-points, 1,296-point k-mesh for the density of states, spin-polarised): 3.2 min on 16 vCPUs (Intel Xeon)."]}}